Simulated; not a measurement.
{"formula": "K3Dy2HoS6", "space_group": "C2/m", "property": "relaxed structure and formation energy", "method": {"name": "r²SCAN+rVV10", "program": "our DFT code"}, "notes": ["A learned potential took the relaxation's first steps, and DFT finished it. No distortion of lower symmetry was looked for, except any that an order of spins or orbitals brings, so the crystal may be unstable against one.", "The hull is built from a list of measured and predicted phases of these elements, in the same method. Most of those were relaxed by a learned potential and then loosely by DFT, which in a few left the potential's cell as it was.", "A label such as K1 counts that element's sites, in the structure's order.", "The formation energy is relative to bcc K, hcp Dy (taken without spin, though weak 5d moments would lower that metal by about 20 meV per atom in r²SCAN with 4f frozen), hcp Ho (taken without spin, though weak 5d moments would lower that metal by about 20 meV per atom in r²SCAN with 4f frozen) and orthorhombic S₈.", "Our list of phases has no other structure of this formula, so none was compared.", "Dy and Ho are calculated as trivalent, with their 4f electrons held in the core, so those moments and levels are left out. Their PAW files are pslibrary's, regenerated with an added f projector that was set by agreement with VASP.", "Holding 4f in the core leaves false steps in formation energy from one lanthanide to the next. The energy above the hull mostly cancels these steps. A frozen 4f shell overstates the lanthanides' contraction. In our r²SCAN tests against measured cells, insulators' volumes were typically 2% too large with Pr or Nd and 1 to 2% too small with Dy to Tm, against 0.5% too large with Y, La or Lu.", "The gap in r²SCAN+rVV10 is usually too narrow, but the 4f levels that are left out, above all Pr's and Tb's, can really lie inside a wide gap, and make the real one narrower still."], "values": {"formation_energy_eV_per_atom": -2.207, "energy_above_hull_meV_per_atom": 0, "band_gap_eV": 2.62, "gap_is_direct": false, "least_direct_gap_eV": 3.03, "density_g_per_cm3": 4.38, "volume_Å3_per_atom": 25.28, "magnetic_order_without_4f_moments": "none", "dimensions_of_bonding": 3, "is_polar": false, "nearest_neighbours_Å": {"Ho–S": 2.74, "Dy–S": 2.75, "K–S": 3.16}, "neighbours": {"K1": "6 S (4 at 3.16 and 2 at 3.17 Å) [KS₆ octahedron, angles 78 to 102°]", "K2": "6 S at 3.16 Å [KS₆ octahedron, angles 78 to 101°]", "Dy": "6 S at 2.75 Å [DyS₆ octahedron, angles 86 to 94°]", "Ho": "6 S at 2.74 Å [HoS₆ octahedron, angles 86 to 94°]", "S1": "1 Ho at 2.74 Å, 2 Dy at 2.75 Å and 3 K (2 at 3.16 and 1 at 3.17 Å)", "S2": "1 Ho at 2.74 Å, 2 Dy at 2.75 Å and 3 K at 3.16 Å"}, "lowest_mixture_of_other_formulas": [{"formula": "KDyS2", "space_group": "R-3m", "share_of_atoms": 0.667, "formation_energy_eV_per_atom": -2.206, "structure_is_from": "the Materials Project"}, {"formula": "KHoS2", "space_group": "R-3m", "share_of_atoms": 0.333, "formation_energy_eV_per_atom": -2.208, "structure_is_from": "the Materials Project"}], "energy_above_that_mixture_meV_per_atom": 0}, "structure": {"cell": {"a": 6.944, "b": 12.029, "c": 7.625, "beta": 107.68}, "sites": [["K", "2a", 0, 0, 0], ["K", "4g", 0, 0.3331, 0], ["Dy", "4h", 0, 0.1666, 0.5], ["Ho", "2d", 0, 0.5, 0.5], ["S", "4i", 0.2358, 0, 0.7039], ["S", "8j", 0.234, 0.3339, 0.7038]], "relaxed_in": "r²SCAN+rVV10", "before_relaxation": {"source": "a calculated one from the Alexandria database", "space_group": "C2/m", "cell": {"a": 7.008, "b": 12.138, "c": 7.731, "beta": 107.59}, "sites": [["K", "2a", 0, 0, 0], ["K", "4g", 0, 0.3332, 0], ["Dy", "4h", 0, 0.1666, 0.5], ["Ho", "2d", 0, 0.5, 0.5], ["S", "4i", 0.2349, 0, 0.7013], ["S", "8j", 0.2333, 0.3339, 0.7014]]}}, "notes_on_the_results": {"notes": ["Through its 6 S, Dy shares edges with 3 Dy and 3 Ho. Through its 6 S, Ho shares edges with 6 Dy. That count leaves out K.", "No moments survive from a start with parallel spins.", "The band gap is indirect, from Γ to the zone-boundary point k = (0, 1, 0). The least direct gap lies at a point near k = (0, 0.89, 0). Here k is in the reciprocal axes of the conventional cell."], "on_the_method": {"known_error": "On compounds with a large volume per atom in our tests, it missed measured formation enthalpies by 0.06 eV per atom and volumes by 1.7% on average. Its competing phases and elements may have used any of our builds. Put on one zero, their energies agreed within 0.13 meV per atom in nine of ten, but about one magnetic run in fifty ended in another state."}}, "run_times": {"relaxation_and_ground_state": ["The learned potential PET-OMat, first guess at the structure, which DFT may not use (12 atoms): 6 s on 4 vCPUs (AMD EPYC).", "Our DFT code, r²SCAN+rVV10 single point (12 atoms, 32 k-points, spin-polarised): 19 s on 4 vCPUs (Intel Xeon).", "Our DFT code, r²SCAN+rVV10 single point (12 atoms, 135 k-points): 11 s on 16 vCPUs (Intel Xeon).", "Our DFT code, r²SCAN+rVV10 relaxation (12 atoms, 32 k-points, 5 steps): 12 s on 16 vCPUs (Intel Xeon).", "Our DFT code, r²SCAN+rVV10 single point with band energies, 2 runs (12 atoms, 40 k-points): 6 s (bands at 34 k-points) and 10 s (bands at 77 k-points) on 16 vCPUs (Intel Xeon).", "Our DFT code, r²SCAN+rVV10 single point with band energies (12 atoms, 40 k-points, bands at 18 k-points): 17 s on 4 vCPUs (Intel Xeon).", "Together these used 13 vCPU-minutes."]}}